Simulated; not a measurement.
{"film": "amorphous InGaZnO₄", "defect": "one N in place of an O", "series": "N atoms in place of O in amorphous InGaZnO₄, from site to site", "method": "Plane-wave PAW DFT in our DFT code, at the one k-point (¼, ¼, ¼) and at the film's own fixed lattice. r²SCAN found the structures, with the middle of a smooth cutoff at 330 eV in the searches and then at 540 eV. HSE06, DD-PBE0 and HISS are single points at those structures, at 510 eV. DD-PBE0 has 1/ε∞ = 0.276 of exact exchange, by the film's calculated ε∞, and HISS is a double range-separated hybrid. An even number of electrons was relaxed without spin, and then tested for a lower magnetic state in r²SCAN, but not in the hybrids. \"HSE06, relaxed\" is no single point, but has each structure converged again in HSE06. At each charge DFT relaxed starting structures about the site. Where a first round of those gave a form of the wanted sort, with an even number of electrons, a learned potential proposed more. The lowest form of that sort was taken, which needn't be the lowest in the cell. Where hops were searched, it then settled, step by step, into any lower minimum that it reaches with its charge kept, either over less than 0.2 eV or, if that minimum is no hop away, by a way no higher than its lowest hop. The film wasn't annealed about it. At −1 it's the ion N³⁻ at the chosen O's site, or within 2.5 Å of it. At 0 that N has one hole, and at +1 it's bonded to a neighbouring O, wherever the two then lie. A lone N with two holes, or one that is bonded to several O, wasn't searched. A single hole counts as trapped if two atoms have at least 0.45 of its spin in r²SCAN, by Hirshfeld's moments. r²SCAN tends to spread a hole, and to distort the film too little about it. It may find none where a hybrid would, and the hybrids' single points may bind one too weakly. That, or a missed form, would make the correlation energy U too low. A formation energy has the Fermi level at the same method's conduction edge, counts N from ½N₂ and O from ½O₂ at rest, and has Kumagai and Oba's correction for a charge's images. A level (q/q′) is the Fermi level at which those charges' lowest forms tie. Unless they say otherwise, levels are counted from the same method's conduction edge in the perfect cell, with its atoms at rest, so a positive one is in the band. The valence edge is that cell's highest filled level, and a level under it means that the holes would rather be in the band. Two charges' forms may lie at different places, and what is calculated from both then includes the energy of that move. The edges are from a 2×2×2 mesh through Γ. Electrons that spread over more than a quarter of the atoms are the band's, and give no value. Atoms' charges and spins, lengths and harmonic wavenumbers are r²SCAN's, the last with all but the defect's own atoms held. A free energy adds the ideal gases, those atoms' modes and an O₂'s spin states, less the chosen O's three modes for each O of the film that those atoms include or replace, and no other change in the film's vibrations or edges. To see whether the glass itself had relaxed, each of r²SCAN's forms was undone and relaxed, which can miss a gain. A form one hop away wasn't, and may include one. It's the end of a hop that was recorded, and others may end lower. In, Ga and Zn count as bonded to O, F or N within 2.65, 2.35 and 2.5 Å, and to Cl within 0.35 more. Two anions are bonded within 2.1 Å, or 2.3 with Cl. A metal's count of O leaves out an added O₂. Its bond to O is broken or made if it passes that length by 0.15 Å on both sides. Coordinates are in Å from the middle of the defect's anions, or from the O that has most of a lone hole, as are a form's distances to the chosen site and to other forms. The film's change leaves out any atom that is added or taken out, with its bonds.", "film's_making": "The film is modelled by 8 cubic, periodic and stoichiometric cells of 168 atoms, with no surface and no hydrogen of their own. A learned potential cooled each from a melt, at 10 K/ps from 1,900 to 700 K, at no pressure. r²SCAN relaxed the cells to zero pressure, though a cube keeps a shear stress of about 1 GPa, and aged them: it put a vacancy (neutral, and +2) or a proton at each O, or a hydride beside each metal atom, relaxed, undid that and relaxed again, and kept any form that was over 0.04 eV lower with no O–O or metal–metal bond. A wider search can still find lower ones. A sputtered or ALD film isn't made so, and its structure may differ.", "known_errors": "At 30 sites of ten such defects in three compositions, r²SCAN's search was repeated with up to twice the starts and other random shakes. Of their 55 forms, 51 kept their energy within 0.05 eV. The other four differed by 0.3 to 0.5 eV (20 to 35% of r²SCAN's mean gap), two each way, so a search can miss a lower form. In cells four times as large, relaxed again in r²SCAN at the lower cutoff and with no new search, 55 formation energies moved by 0.13 eV, and 39 levels by 0.12 (root mean squares; both about 9% of that gap). Those of charged added O, of two holes and of two trapped electrons moved by up to 0.5. At the same structures, 16 r²SCAN levels differed in VASP by 0.04 eV, and 47 formation energies by 0.08 (root mean squares; 3 and 6% of that gap). From each method's conduction edge, 27 two-electron levels of added O, and of N, F or Cl in an O's place, lay on average 0.60 eV higher in r²SCAN than in the RPA with G₀W₀'s edge, and 0.42 higher in HSE06 (20 and 14% of G₀W₀'s gap). DD-PBE0's and HISS's differed from the RPA's by 2 and 4% of it (root mean squares).", "lab_check": "No energy or level of this defect in an amorphous film was compared with a measurement, so those and their trends with composition are unchecked. In crystals, the enthalpies of making Zn₃N₂, GaN and InN from their metals' oxides and N₂, with O₂ given off, were compared with measured ones, at 298 K and with r²SCAN's harmonic modes. HSE06's were 8% too low (0.39 eV for each N; a root mean square), which misses our bar of 0.2 eV, DD-PBE0's 8%, r²SCAN's 6% and HISS's 3%. HSE06's changes between metals were off by 22% of the measured changes, within our bar of 50%. In crystalline ZnO, the (0/−1) level's depth under the conduction edge was compared with a measured optical threshold. HSE06's was 45% too shallow (0.95 eV), which misses our bar of 0.3 eV, r²SCAN's 72%, DD-PBE0's 30% and HISS's 27%, though a threshold can overstate a level's depth. There HSE06 puts most of the neutral form's hole on N, as is observed. The level's change between oxides is unchecked. HSE06's gap of amorphous InGaZnO₄ is 21% under measured ones, and DD-PBE0's and HISS's are 8 to 9% over.", "cell": {"atoms": "In24 Ga24 Zn24 O96", "side_Å": 12.92, "film's_density_g/cm³": 5.84}, "site": "cell 3, site 72 (In2GaZn), an O that was chosen at random, apart from its cell's others", "that_O_in_the_perfect_film": {"its_metals_(and_how_many_O_each_has)": "Ga at 1.85 Å (4 O), Zn at 2.05 Å (4 O), In at 2.16 Å (6 O), In at 2.55 Å (5 O)", "Bader_charge_e": -1.3, "electron's_potential_energy_over_the_mean_at_O_eV": 0.01, "atoms_within_3.5_Å_of_it_xyz": "O 0.00 0.00 0.00; Ga -1.26 1.33 0.24; Zn 0.76 0.38 -1.86; In 1.45 -0.60 1.49; In -2.02 -1.45 -0.58; O -2.45 0.57 -1.04; O -0.50 2.86 -0.28; O -0.54 -2.38 -1.60; O 0.89 -2.60 1.23; O 2.13 -0.91 -2.04; O -0.04 -0.18 3.09; O 1.90 1.53 2.03; Zn -1.99 -0.32 2.47; O -2.16 1.55 1.83; O -2.27 -1.87 1.40; O -0.51 1.19 -3.10; Zn 0.96 -3.16 -0.61; O 2.11 1.98 -1.78"}, "cell's_gap_eV": {"r²SCAN": 1.26, "HSE06": 2.38, "DD-PBE0": 3.33, "HISS": 3.27, "HSE06, relaxed": 2.4}, "calculated_static_permittivity_in_the_correction": 13.1, "charges": [{"charge": "+1", "starting_structures": "42, of which 3 shared their charge with a band, or had no bond to hold it", "it_is": "N bonded to an O", "bonds": ["O–N at 1.522 Å"], "its_anions": [{"atom": "O", "its_metals_(and_how_many_O_each_has)": "Ga at 1.89 Å (4 O), Ga at 1.96 Å (4 O)", "Bader_charge_e": -0.94}, {"atom": "N", "its_metals_(and_how_many_O_each_has)": "Zn at 1.98 Å (3 O), In at 2.21 Å (5 O), In at 2.33 Å (4 O)", "Bader_charge_e": -0.84}], "from_the_chosen_site_Å": 0.89, "film's_change": {"furthest_move": "O by 1.31 Å", "move_over_0.5_Å": "8 O, 3 Zn and 2 Ga", "bonds_broken": "2 In–O, 2 Ga–O and 4 Zn–O", "bonds_made": "2 Ga–O and 4 Zn–O"}, "atoms_within_3.5_Å_xyz": "O -0.11 0.75 0.08; N 0.11 -0.75 -0.08; Ga -1.97 1.06 0.17; Zn 0.93 -0.88 -1.87; Ga 1.18 1.96 -0.77; In 1.48 -1.44 1.51; In -1.76 -2.10 -0.45; O -2.55 -0.14 -1.17; O 2.38 0.93 -1.65; O -2.31 0.72 1.91; O 2.07 0.58 2.22; O -0.23 0.09 -3.12; Zn -1.91 -1.08 2.52; O 0.02 -1.04 3.19; O -0.10 2.88 -1.75; O -0.30 -3.07 -1.58", "its_own_atoms'_wavenumbers_cm⁻¹": [777, 624, 540, 462, 361, 266], "highest_filled_Kohn–Sham_level,_where_it's_over_the_valence_edge_and_lies_at_the_defect,_from_the_conduction_edge_eV": {"r²SCAN": -1.03, "HSE06": -2.05, "DD-PBE0": -2.99, "HISS": -2.93, "HSE06, relaxed": -2.04}, "formation_energy_eV": {"r²SCAN": 5.4, "HSE06": 5.49, "DD-PBE0": 5.94, "HISS": 6.17, "HSE06, relaxed": 5.55}, "of_which_the_images'_correction_in_r²SCAN_eV": 0.08, "to_add_for_a_free_energy_eV": {"against": "1 bar of N₂ and 0.2 bar of O₂"}}, {"charge": "0", "starting_structures": "7, of which 1 shared their charge with a band, or had no bond to hold it", "its_anions": [{"atom": "N", "its_metals_(and_how_many_O_each_has)": "Ga at 1.89 Å (3 O), Zn at 1.98 Å (3 O), In at 2.15 Å (5 O)", "Bader_charge_e": -1.14, "spin": 0.78}], "atoms_with_at_least_0.1_of_the_hole's_spin": [{"atom": "N", "its_metals_(and_how_many_O_each_has)": "Ga at 1.89 Å (3 O), Zn at 1.98 Å (3 O), In at 2.15 Å (5 O)", "Bader_charge_e": -1.14, "spin": 0.78, "is_the_defect's_own_atom": true}], "from_the_chosen_site_Å": 0.29, "film's_change": {"furthest_move": "O by 0.46 Å", "bonds_made": "1 Ga–O"}, "atoms_within_3.5_Å_xyz": "N 0.00 0.00 0.00; Ga -1.47 1.16 0.24; Zn 0.59 0.28 -1.87; In 1.27 -0.78 1.55; O -0.78 2.72 -0.31; O -2.66 0.40 -1.04; O 1.63 1.38 2.09; In -2.44 -1.63 -0.63; O -0.81 -2.43 -1.57; O 1.97 -1.01 -2.20; O 0.69 -2.79 1.25; O -0.30 -0.38 3.16; O 1.88 1.91 -1.82; O -2.41 1.41 1.82; Zn -2.20 -0.48 2.47; O -0.74 1.04 -3.11; O 3.17 -1.17 0.50; Zn 0.66 -3.30 -0.60; O -2.45 -2.04 1.37", "formation_energy_eV": {"r²SCAN": 4.59, "HSE06": 4.64, "DD-PBE0": 4.65, "HISS": 4.71, "HSE06, relaxed": 4.66}}, {"charge": "−1", "starting_structures": "25", "it_is": "a nitride ion", "its_anions": [{"atom": "N", "its_metals_(and_how_many_O_each_has)": "Ga at 1.86 Å (3 O), Zn at 1.98 Å (3 O), In at 2.13 Å (5 O), In at 2.25 Å (4 O)", "Bader_charge_e": -1.56}], "from_the_chosen_site_Å": 0.15, "film's_change": {"furthest_move": "O by 0.48 Å", "bonds_made": "1 Ga–O"}, "atoms_within_3.5_Å_xyz": "N 0.00 0.00 0.00; Ga -1.16 1.43 0.28; Zn 0.80 0.48 -1.75; In 1.47 -0.51 1.46; In -1.78 -1.28 -0.51; O -2.44 0.75 -1.03; O -0.52 -2.52 -1.54; O -0.43 2.99 -0.19; O 1.04 -2.58 1.27; Zn -1.91 -0.21 2.50; O 0.00 -0.12 3.19; O -2.26 -1.76 1.45; O 2.24 -0.73 -2.20; O 1.95 1.63 2.09; O -2.13 1.69 1.86; Zn 1.03 -3.13 -0.56; O -0.43 1.32 -3.06", "its_own_atoms'_wavenumbers_cm⁻¹": [707, 538, 463], "highest_filled_Kohn–Sham_level,_where_it's_over_the_valence_edge_and_lies_at_the_defect,_from_the_conduction_edge_eV": {"HSE06": -1.85, "DD-PBE0": -2.76, "HISS": -2.61, "HSE06, relaxed": -1.92}, "formation_energy_eV": {"r²SCAN": 4.08, "HSE06": 3.83, "DD-PBE0": 3.45, "HISS": 3.66, "HSE06, relaxed": 3.8}, "of_which_the_images'_correction_in_r²SCAN_eV": 0.12, "to_add_for_a_free_energy_eV": {"against": "1 bar of N₂ and 0.2 bar of O₂", "100 °C": -0.04}}], "between_the_charges'_forms_in_r²SCAN_Å": {"+1 and 0": 0.8, "+1 and −1": 1.0, "0 and −1": 0.4}, "levels_from_the_conduction_edge_eV": {"(+1/−1)": {"r²SCAN": -0.66, "HSE06": -0.83, "DD-PBE0": -1.24, "HISS": -1.25, "HSE06, relaxed": -0.87}, "(+1/0)": {"r²SCAN": -0.8, "HSE06": -0.85, "DD-PBE0": -1.29, "HISS": -1.47, "HSE06, relaxed": -0.88}, "(0/−1)": {"r²SCAN": -0.52, "HSE06": -0.81, "DD-PBE0": -1.19, "HISS": -1.04, "HSE06, relaxed": -0.86}}, "those_levels_over_the_valence_edge_eV": {"(+1/−1)": {"r²SCAN": 0.6, "HSE06": 1.55, "DD-PBE0": 2.09, "HISS": 2.02, "HSE06, relaxed": 1.53}, "(+1/0)": {"r²SCAN": 0.46, "HSE06": 1.54, "DD-PBE0": 2.04, "HISS": 1.8, "HSE06, relaxed": 1.52}, "(0/−1)": {"r²SCAN": 0.74, "HSE06": 1.57, "DD-PBE0": 2.14, "HISS": 2.23, "HSE06, relaxed": 1.54}}, "correlation_energy_U,_the_second_electron's_level_less_the_first's_eV": {"r²SCAN": 0.28, "HSE06": 0.03, "DD-PBE0": 0.1, "HISS": 0.43, "HSE06, relaxed": 0.02}, "stablest_of_these_charges_at_the_conduction_edge,_before_any_hop": {"r²SCAN": "−1", "HSE06": "−1", "DD-PBE0": "−1", "HISS": "−1", "HSE06, relaxed": "−1"}, "those_methods_agree_on_it": true, "formation_energy_of_this_site's_bare_vacancy,_before_any_settling_elsewhere,_by_charge_eV": {"+2": {"r²SCAN": 3.53, "HSE06": 3.8, "DD-PBE0": 4.67, "HISS": 5.04, "HSE06, relaxed": 3.88}, "0": {"r²SCAN": 4.02, "HSE06": 3.82, "DD-PBE0": 3.89, "HISS": 4.27, "HSE06, relaxed": 3.84}}, "energy_of_filling_it_from_½N₂,_with_electrons_at_the_conduction_edge_eV": {"from charge 0 to −1": {"r²SCAN": 0.06, "HSE06": 0.01, "DD-PBE0": -0.43, "HISS": -0.61, "HSE06, relaxed": -0.04}, "from charge +2 to −1": {"r²SCAN": 0.55, "HSE06": 0.03, "DD-PBE0": -1.22, "HISS": -1.37, "HSE06, relaxed": -0.08}}, "note_on_the_runs": "A run of rough relaxations has up to four, with the time of all and the steps of the longest.", "run_times": ["rough r²SCAN relaxations of a search, in our DFT code, 36 runs (168 atoms): 64 to 1,226 s each on 4 vCPUs (AMD EPYC, Intel Xeon).", "relaxations with a learned potential, and not DFT, 2 runs (168 atoms): 6 to 7 s each on one shared H100.", "r²SCAN relaxation and single point, in our DFT code, 7 runs (168 atoms): 182 to 756 s each on 8 vCPUs (AMD EPYC, Intel Xeon).", "single points in HSE06, DD-PBE0, HISS, with the search for lower states, in our DFT code, 3 runs (168 atoms): 41 to 92 s each on one H100.", "HSE06 relaxation and single point, in our DFT code, 3 runs (168 atoms): 25 to 45 s each on one H100.", "r²SCAN force constants by finite differences, in our DFT code, 3 runs (168 atoms): 207 to 895 s each on 8 vCPUs (AMD EPYC, Intel Xeon).", "the molecule N₂ in each method, with its modes, in our DFT code (2 atoms): 578 s on 8 vCPUs (Intel Xeon).", "the molecule O₂ in each method, in our DFT code (2 atoms): 231 s on 8 vCPUs (AMD EPYC).", "single points in HSE06, DD-PBE0, HISS, with the search for lower states, in our DFT code (168 atoms): 38 s on one H200.", "HSE06 relaxation and single point, in our DFT code (168 atoms): 26 s on one H200.", "single points in r²SCAN, HSE06, DD-PBE0, HISS, with the search for lower states, in our DFT code (168 atoms): 125 s on one H200.", "single points in HSE06, with the search for lower states, in our DFT code (168 atoms): 37 s on one H200."]}